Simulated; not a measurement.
{"material": "amorphous Mg₀.₇Sc₀.₃O₁.₁₅ on monolayer WSe₂", "family": "amorphous insulators on monolayer channels", "design": {"channel": "WSe2", "host": "Mg", "guest": "Sc", "share": 0.3, "nitrogen": 0}, "what": "one periodic stack of amorphous Mg₀.₇Sc₀.₃O₁.₁₅ and monolayer WSe₂, with two interfaces", "formula": "Mg47Sc20W12H8O81Se24", "method": "A stack is periodic, with one perfect trigonal prismatic sheet of 12 formula units between the two faces of a film of the insulator. The film was melted and quenched alone by the learned potential PET-MAD, with every mass set to 25 u, and four hydrogens on each face, which extra anions balance (two H₂O in an oxide). Restraints kept it within 21 Å, the anions apart, and each hydrogen on an anion near its face. That potential, with D3's dispersion, laid the sheet on the film and set the stack's height. Then r²SCAN+rVV10 relaxed its atoms for up to about eight steps at Γ, and r²SCAN at one other k-point lined up the sheet and the film's middle by the potentials at their atoms. The insulator's edges are medians over 6 cells of the glass alone, which PET-MAD quenched and r²SCAN relaxed. They are from PBE0 with 1/ε∞ of exact exchange, in one snapshot of PET-MAD's zero-point and 300 K vibrations. The sheet is cut from the 2H crystal, as r²SCAN+rVV10 relaxes that. Its edges are the free sheet's in HSE06, each moved as spin–orbit coupling moves r²SCAN's. The code is our DFT code, but for the crystal, the spin–orbit shifts and the glass's ε∞, which are VASP's.", "check_against_measurements": {"summary": "This method failed its check, against 20 barriers for holes by photoemission on MoS₂ and WS₂ of one or more layers. A change of insulator was 1.31 eV off (root mean square), where 0.5 was allowed and predicting no change gives 1.28. The values were 1.0 eV off, and the worst, one each of TiO₂ and ZnO, 2.5 eV. Three changes of channel on silica were 0.95 eV off, against 0.57. Six conduction edges by internal photoemission were from 0.4 eV too low to 1.4 eV too high. These figures are from before hydrogen was tethered to the anions in the melt. The channel's gap, which the barrier for electrons subtracts, is unchecked, as are the density, the permittivity and the bonds.", "properties": {}}, "caveats": ["The barriers rest on the dipoles of the film's faces, which the potential and the assumed amount of hydrogen set, and the standard errors leave that out. The potential feels no long-range field, and nothing keeps a film unpolarised. So a stack's barriers are for the film's middle, between faces whose own can differ by 2 eV. An insulator that is grown on a sheet may meet it quite differently, and its screening of the sheet's gap isn't included.", "A stack has a gap if r²SCAN gives it over 0.3 eV at its one k-point. The others are averaged in, and the mean is unsound if they are the majority.", "By our own rule, a cell is partly crystallised if its cations' strongest Bragg peak is over half a perfect crystal's. Glassy ones have 0.15 to 0.4 of it, and some lie between.", "The hybrid's gaps of these glasses can miss those of real films by about 2 eV either way. Silica's is 9.9 eV against a measured 8.9 (Afanas'ev and Stesmans, 2000).", "The quick quench leaves defects in some films, such as molecules of water, or silicon with under four anions."], "this_stack": {"electron_barrier_ev": 2.554, "hole_barrier_ev": 1.489, "r2scan_gap_at_one_k_point_ev": 1.985}, "mean_of_all_stacks": {"electron_barrier_ev": 2.326, "hole_barrier_ev": 1.719, "percent_with_a_gap": 100.0}, "partly_crystallised": false, "strongest_bragg_peak_of_the_cations": 0.228, "closest_pair_across_without_hydrogen": {"atoms": "Se–O", "angstrom": 3.0}, "hydrogens_on_no_anion": 0, "oxygens_with_two_or_more_hydrogens": 0, "quench_ps": 15.3, "structure_from_learned_potential": {"lattice_angstrom": [[11.424, 0.0, 0.0], [-5.712, 9.894, 0.0], [0.0, 0.0, 25.125]], "sites_fractional": [["W", 0.1571, 0.6493, 0.0645], ["Se", 0.8246, 0.3167, 0.9989], ["Se", 0.8254, 0.3175, 0.1316], ["W", 0.3214, 0.9801, 0.0654], ["Se", 0.9909, 0.6502, 0.9984], ["Se", 0.9918, 0.6503, 0.1315], ["W", 0.1574, 0.1504, 0.0652], ["Se", 0.8248, 0.8171, 0.9989], ["Se", 0.8244, 0.817, 0.1315], ["W", 0.3247, 0.4842, 0.0651], ["Se", 0.9914, 0.1506, 0.9991], ["Se", 0.9906, 0.1503, 0.1313], ["W", 0.491, 0.8157, 0.0647], ["Se", 0.1579, 0.4829, 0.9985], ["Se", 0.1575, 0.4838, 0.1312], ["W", 0.4917, 0.3196, 0.0654], ["Se", 0.1568, 0.9826, 0.9992], ["Se", 0.1553, 0.983, 0.131], ["W", 0.6579, 0.6508, 0.0651], ["Se", 0.3249, 0.3175, 0.9993], ["Se", 0.324, 0.317, 0.1314], ["W", 0.824, 0.9834, 0.0652], ["Se", 0.4917, 0.6497, 0.9983], ["Se", 0.4913, 0.6503, 0.1314], ["W", 0.6602, 0.1504, 0.0655], ["Se", 0.3242, 0.8163, 0.9983], ["Se", 0.3238, 0.8136, 0.1305], ["W", 0.8255, 0.4839, 0.0652], ["Se", 0.4895, 0.1481, 0.0017], ["Se", 0.4926, 0.1519, 0.13], ["W", 0.9903, 0.8156, 0.0652], ["Se", 0.6591, 0.4847, 0.9993], ["Se", 0.6591, 0.4848, 0.1316], ["W", 0.9912, 0.3174, 0.0651], ["Se", 0.6574, 0.9836, 0.9991], ["Se", 0.6572, 0.9825, 0.1315], ["O", 0.6686, 0.7684, 0.5821], ["Sc", 0.0069, 0.243, 0.5817], ["O", 0.0499, 0.5495, 0.6823], ["O", 0.5235, 0.9605, 0.5964], ["Mg", 0.2841, 0.5335, 0.3977], ["O", 0.5802, 0.2442, 0.6175], ["O", 0.9324, 0.7686, 0.5226], ["O", 0.5666, 0.5647, 0.7476], ["O", 0.2561, 0.7848, 0.6294], ["Mg", 0.5911, 0.7513, 0.5101], ["Mg", 0.6943, 0.4837, 0.7617], ["O", 0.853, 0.6716, 0.7424], ["Mg", 0.9562, 0.9526, 0.5261], ["O", 0.7981, 0.3216, 0.3644], ["Mg", 0.4829, 0.9851, 0.5169], ["Mg", 0.6062, 0.6347, 0.3981], ["Mg", 0.4641, 0.495, 0.3052], ["O", 0.4541, 0.8867, 0.8539], ["Mg", 0.7151, 0.4832, 0.8816], ["Sc", 0.95, 0.4332, 0.3169], ["O", 0.8354, 0.9137, 0.4658], ["O", 0.3792, 0.8241, 0.744], ["Mg", 0.9247, 0.7928, 0.4395], ["Mg", 0.5751, 0.4129, 0.612], ["O", 0.4448, 0.4044, 0.8291], ["O", 0.2701, 0.8494, 0.5114], ["Sc", 0.6852, 0.1504, 0.6065], ["O", 0.7864, 0.9834, 0.308], ["O", 0.0851, 0.6033, 0.552], ["Sc", 0.3458, 0.4643, 0.5248], ["O", 0.2034, 0.4693, 0.4683], ["O", 0.4217, 0.4758, 0.3794], ["O", 0.7701, 0.6159, 0.4156], ["Sc", 0.1158, 0.795, 0.5678], ["Sc", 0.8584, 0.677, 0.3161], ["Mg", 0.8984, 0.452, 0.5411], ["Sc", 0.195, 0.7642, 0.7068], ["O", 0.8118, 0.4733, 0.8205], ["O", 0.9855, 0.8403, 0.8291], ["Mg", 0.5888, 0.2705, 0.5254], ["O", 0.754, 0.3889, 0.707], ["O", 0.6872, 0.1682, 0.5221], ["O", 0.0503, 0.1572, 0.3917], ["O", 0.6067, 0.3377, 0.4476], ["Mg", 0.817, 0.8252, 0.8548], ["O", 0.7914, 0.1235, 0.4188], ["O", 0.7774, 0.1062, 0.6681], ["O", 0.1055, 0.4231, 0.3624], ["Mg", 0.4459, 0.6909, 0.7258], ["O", 0.6049, 0.8141, 0.6818], ["Sc", 0.2766, 0.0105, 0.4661], ["O", 0.324, 0.9719, 0.2288], ["Mg", 0.7719, 0.9378, 0.6322], ["O", 0.1288, 0.8944, 0.7139], ["O", 0.9911, 0.2229, 0.4985], ["O", 0.2869, 0.3894, 0.2739], ["Mg", 0.1054, 0.4821, 0.7504], ["Mg", 0.1638, 0.9395, 0.268], ["Sc", 0.4394, 0.2352, 0.8402], ["Sc", 0.7797, 0.0578, 0.4967], ["Mg", 0.673, 0.5179, 0.4792], ["Mg", 0.2676, 0.0925, 0.7269], ["O", 0.4598, 0.7691, 0.2701], ["O", 0.1392, 0.0553, 0.5036], ["O", 0.3189, 0.0516, 0.8019], ["Mg", 0.9608, 0.6573, 0.8035], ["O", 0.94, 0.3012, 0.7496], ["O", 0.3205, 0.3047, 0.4869], ["Mg", 0.967, 0.8766, 0.7519], ["O", 0.9083, 0.43, 0.4648], ["Sc", 0.7882, 0.6755, 0.5822], ["O", 0.596, 0.2891, 0.8924], ["O", 0.255, 0.1479, 0.8852], ["Sc", 0.2811, 0.3783, 0.6497], ["Mg", 0.0445, 0.929, 0.6516], ["Mg", 0.5455, 0.2556, 0.6969], ["O", 0.6851, 0.8286, 0.7966], ["Mg", 0.7541, 0.1405, 0.3217], ["Mg", 0.3723, 0.9964, 0.6223], ["O", 0.9417, 0.2628, 0.2873], ["Mg", 0.9293, 0.9497, 0.2862], ["O", 0.0929, 0.1958, 0.6466], ["O", 0.5558, 0.047, 0.3261], ["O", 0.2007, 0.38, 0.7276], ["O", 0.3133, 0.1406, 0.3972], ["Mg", 0.4123, 0.9137, 0.2803], ["Mg", 0.8871, 0.3423, 0.6795], ["O", 0.8717, 0.0371, 0.5691], ["O", 0.3493, 0.5972, 0.6583], ["Mg", 0.4094, 0.0578, 0.363], ["Mg", 0.2869, 0.1695, 0.5565], ["Mg", 0.1642, 0.7582, 0.3792], ["Mg", 0.7635, 0.2896, 0.7807], ["Mg", 0.1451, 0.0185, 0.8315], ["Mg", 0.6246, 0.8048, 0.3077], ["O", 0.8897, 0.3254, 0.6], ["O", 0.4119, 0.1143, 0.5302], ["O", 0.4171, 0.06, 0.6971], ["O", 0.3009, 0.7142, 0.4144], ["Mg", 0.1732, 0.5754, 0.6181], ["Mg", 0.6544, 0.9564, 0.8401], ["Mg", 0.8288, 0.4818, 0.4075], ["O", 0.9804, 0.6102, 0.3568], ["O", 0.187, 0.415, 0.5845], ["O", 0.5657, 0.2536, 0.7778], ["Sc", 0.4661, 0.0248, 0.7684], ["O", 0.7175, 0.4754, 0.549], ["O", 0.9158, 0.8669, 0.3621], ["O", 0.0964, 0.0875, 0.7653], ["Mg", 0.4256, 0.3257, 0.4235], ["O", 0.1182, 0.8739, 0.4221], ["Mg", 0.1221, 0.0224, 0.3718], ["Mg", 0.4961, 0.8735, 0.4155], ["O", 0.3736, 0.6048, 0.7966], ["Mg", 0.8767, 0.5846, 0.6781], ["O", 0.6508, 0.6411, 0.3097], ["O", 0.6991, 0.5747, 0.6489], ["Sc", 0.9895, 0.3307, 0.4338], ["O", 0.1978, 0.9962, 0.6033], ["O", 0.3823, 0.2924, 0.6997], ["O", 0.6137, 0.8088, 0.3855], ["O", 0.8014, 0.976, 0.885], ["Sc", 0.239, 0.6592, 0.4958], ["Mg", 0.136, 0.1981, 0.463], ["O", 0.6649, 0.0753, 0.7825], ["O", 0.966, 0.8095, 0.2625], ["O", 0.1184, 0.0855, 0.2954], ["O", 0.6947, 0.6385, 0.8728], ["O", 0.2606, 0.8993, 0.3258], ["O", 0.4688, 0.0294, 0.4334], ["Mg", 0.7106, 0.7096, 0.7037], ["Mg", 0.3106, 0.7287, 0.8126], ["O", 0.3961, 0.3686, 0.5881], ["Mg", 0.707, 0.9706, 0.7305], ["O", 0.3932, 0.6703, 0.5417], ["O", 0.544, 0.5792, 0.4804], ["Sc", 0.8212, 0.9665, 0.3904], ["O", 0.8412, 0.5052, 0.271], ["O", 0.5866, 0.9064, 0.4867], ["Sc", 0.5477, 0.6152, 0.8223], ["Sc", 0.0988, 0.2569, 0.3186], ["O", 0.1269, 0.6508, 0.7853], ["Sc", 0.4779, 0.7642, 0.6142], ["Mg", 0.6611, 0.1968, 0.4263], ["O", 0.8776, 0.9109, 0.6894], ["Mg", 0.3728, 0.4081, 0.7583], ["Sc", 0.0362, 0.1952, 0.7234], ["O", 0.9607, 0.7374, 0.6246], ["H", 0.3543, 0.0115, 0.1945], ["H", 0.2757, 0.3582, 0.2376], ["H", 0.8074, 0.4857, 0.2352], ["H", 0.4307, 0.7186, 0.2375], ["H", 0.8433, 0.0297, 0.9159], ["H", 0.2359, 0.2072, 0.9056], ["H", 0.5732, 0.2469, 0.927], ["H", 0.4298, 0.9062, 0.8881]]}, "structure_after_r2scan": {"lattice_angstrom": [[11.424, 0.0, 0.0], [-5.712, 9.894, 0.0], [0.0, 0.0, 25.125]], "sites_fractional": [["W", 0.1561, 0.6411, 0.0674], ["Se", 0.8237, 0.3091, 0.0014], ["Se", 0.824, 0.309, 0.1348], ["W", 0.321, 0.9726, 0.0679], ["Se", 0.9892, 0.6421, 0.0012], ["Se", 0.9904, 0.6425, 0.1347], ["W", 0.1568, 0.1418, 0.0676], ["Se", 0.8234, 0.8092, 0.0011], ["Se", 0.8232, 0.8091, 0.135], ["W", 0.3231, 0.4754, 0.0675], ["Se", 0.99, 0.1421, 0.0017], ["Se", 0.9903, 0.1418, 0.1345], ["W", 0.4891, 0.8079, 0.0676], ["Se", 0.1563, 0.4747, 0.001], ["Se", 0.1568, 0.4755, 0.1344], ["W", 0.4902, 0.3104, 0.067], ["Se", 0.1555, 0.9742, 0.0011], ["Se", 0.1552, 0.9749, 0.134], ["W", 0.6576, 0.6436, 0.0678], ["Se", 0.3231, 0.3091, 0.0009], ["Se", 0.3234, 0.3087, 0.1339], ["W", 0.8228, 0.9747, 0.068], ["Se", 0.4907, 0.6422, 0.0009], ["Se", 0.4897, 0.642, 0.1342], ["W", 0.658, 0.1421, 0.0679], ["Se", 0.3226, 0.8078, 0.0009], ["Se", 0.3222, 0.8066, 0.1341], ["W", 0.8237, 0.4756, 0.0681], ["Se", 0.4878, 0.1393, 0.0023], ["Se", 0.4912, 0.1443, 0.1321], ["W", 0.9888, 0.8084, 0.068], ["Se", 0.6581, 0.4776, 0.0016], ["Se", 0.6564, 0.476, 0.1342], ["W", 0.99, 0.309, 0.068], ["Se", 0.6558, 0.975, 0.0016], ["Se", 0.6558, 0.9745, 0.1346], ["O", 0.7347, 0.7952, 0.5716], ["Sc", 0.0035, 0.2516, 0.5765], ["O", 0.0453, 0.5452, 0.6833], ["O", 0.5236, 0.9712, 0.5919], ["Mg", 0.2906, 0.555, 0.3946], ["O", 0.5822, 0.2407, 0.6172], ["O", 0.9381, 0.7642, 0.5208], ["O", 0.5448, 0.5817, 0.7368], ["O", 0.2565, 0.7842, 0.6281], ["Mg", 0.5886, 0.7569, 0.5178], ["Mg", 0.6907, 0.4641, 0.7634], ["O", 0.8376, 0.659, 0.7444], ["Mg", 0.9186, 0.9292, 0.5321], ["O", 0.7792, 0.3292, 0.3606], ["Mg", 0.4855, 0.9956, 0.5138], ["Mg", 0.6045, 0.6434, 0.4019], ["Mg", 0.4663, 0.5009, 0.3062], ["O", 0.4639, 0.8947, 0.8515], ["Mg", 0.6905, 0.4778, 0.8741], ["Sc", 0.9395, 0.435, 0.3153], ["O", 0.8523, 0.9348, 0.4622], ["O", 0.378, 0.8098, 0.7446], ["Mg", 0.9261, 0.8004, 0.4394], ["Mg", 0.5384, 0.3917, 0.6321], ["O", 0.5235, 0.4209, 0.8156], ["O", 0.2742, 0.8635, 0.5126], ["Sc", 0.697, 0.1517, 0.5996], ["O", 0.784, 0.986, 0.3041], ["O", 0.0865, 0.6152, 0.5463], ["Sc", 0.3408, 0.4674, 0.5229], ["O", 0.2104, 0.4919, 0.4666], ["O", 0.4234, 0.4894, 0.3805], ["O", 0.7668, 0.6238, 0.4173], ["Sc", 0.1121, 0.8031, 0.5631], ["Sc", 0.8597, 0.6863, 0.3102], ["Mg", 0.8985, 0.4592, 0.5349], ["Sc", 0.1956, 0.7551, 0.707], ["O", 0.8122, 0.4658, 0.8229], ["O", 0.9903, 0.8392, 0.8305], ["Mg", 0.5827, 0.279, 0.5306], ["O", 0.7591, 0.3805, 0.7096], ["O", 0.6828, 0.1778, 0.5153], ["O", 0.0456, 0.1578, 0.3892], ["O", 0.5876, 0.3397, 0.4502], ["Mg", 0.8283, 0.8271, 0.8607], ["O", 0.7726, 0.1163, 0.4107], ["O", 0.7721, 0.1121, 0.6671], ["O", 0.1106, 0.435, 0.3602], ["Mg", 0.4441, 0.6805, 0.7255], ["O", 0.5959, 0.8148, 0.6745], ["Sc", 0.2763, 0.0234, 0.4683], ["O", 0.3303, 0.9758, 0.2298], ["Mg", 0.7621, 0.9345, 0.6276], ["O", 0.1162, 0.8705, 0.7189], ["O", 0.9907, 0.2309, 0.4948], ["O", 0.2901, 0.3789, 0.2762], ["Mg", 0.1103, 0.48, 0.7488], ["Mg", 0.1641, 0.9496, 0.2644], ["Sc", 0.4522, 0.226, 0.8357], ["Sc", 0.7753, 0.0662, 0.4892], ["Mg", 0.6668, 0.5203, 0.4791], ["Mg", 0.2713, 0.0748, 0.7193], ["O", 0.4424, 0.7557, 0.2751], ["O", 0.1177, 0.0414, 0.5153], ["O", 0.3259, 0.0444, 0.7998], ["Mg", 0.961, 0.651, 0.8038], ["O", 0.9499, 0.298, 0.7496], ["O", 0.2945, 0.2967, 0.4875], ["Mg", 0.9511, 0.8656, 0.7544], ["O", 0.9075, 0.4323, 0.459], ["Sc", 0.7946, 0.6578, 0.5803], ["O", 0.5823, 0.2878, 0.8988], ["O", 0.2624, 0.1738, 0.8706], ["Sc", 0.2689, 0.4001, 0.646], ["Mg", 0.0369, 0.9083, 0.6562], ["Mg", 0.5656, 0.2333, 0.698], ["O", 0.7102, 0.8312, 0.7955], ["Mg", 0.7449, 0.1402, 0.3278], ["Mg", 0.3901, 0.0319, 0.6164], ["O", 0.9345, 0.2659, 0.2899], ["Mg", 0.9298, 0.9578, 0.2817], ["O", 0.0851, 0.2198, 0.6455], ["O", 0.5417, 0.0256, 0.3322], ["O", 0.2192, 0.3799, 0.7306], ["O", 0.3066, 0.146, 0.3979], ["Mg", 0.3976, 0.9029, 0.2854], ["Mg", 0.8856, 0.3293, 0.6785], ["O", 0.8381, 0.0597, 0.567], ["O", 0.3213, 0.5972, 0.6625], ["Mg", 0.4052, 0.0628, 0.3655], ["Mg", 0.2695, 0.1694, 0.5623], ["Mg", 0.1593, 0.766, 0.38], ["Mg", 0.7759, 0.2804, 0.7816], ["Mg", 0.1527, 0.0169, 0.8254], ["Mg", 0.6226, 0.8068, 0.3058], ["O", 0.8944, 0.3381, 0.597], ["O", 0.4024, 0.1202, 0.5363], ["O", 0.4221, 0.0428, 0.6961], ["O", 0.3062, 0.7334, 0.4129], ["Mg", 0.1489, 0.5721, 0.6144], ["Mg", 0.6634, 0.9494, 0.8379], ["Mg", 0.8303, 0.4949, 0.4046], ["O", 0.9783, 0.6188, 0.3543], ["O", 0.183, 0.4287, 0.5801], ["O", 0.5779, 0.2262, 0.7799], ["Sc", 0.4729, 0.0102, 0.7684], ["O", 0.7303, 0.4761, 0.5435], ["O", 0.9201, 0.8699, 0.3571], ["O", 0.1039, 0.0793, 0.7588], ["Mg", 0.4124, 0.3307, 0.4252], ["O", 0.1197, 0.8846, 0.4243], ["Mg", 0.1241, 0.0222, 0.3669], ["Mg", 0.5108, 0.8978, 0.4097], ["O", 0.3919, 0.6139, 0.8086], ["Mg", 0.8736, 0.575, 0.6796], ["O", 0.6536, 0.646, 0.3042], ["O", 0.6974, 0.5647, 0.6477], ["Sc", 0.0178, 0.3576, 0.4347], ["O", 0.2044, 0.015, 0.6179], ["O", 0.4221, 0.2937, 0.6987], ["O", 0.6188, 0.8147, 0.3834], ["O", 0.805, 0.9766, 0.8874], ["Sc", 0.2538, 0.6809, 0.4955], ["Mg", 0.1084, 0.1663, 0.4643], ["O", 0.6759, 0.0639, 0.7801], ["O", 0.9672, 0.8195, 0.2552], ["O", 0.1191, 0.094, 0.2909], ["O", 0.6935, 0.6459, 0.8783], ["O", 0.2486, 0.91, 0.3266], ["O", 0.4651, 0.0414, 0.4361], ["Mg", 0.7057, 0.7031, 0.6973], ["Mg", 0.3128, 0.7247, 0.8155], ["O", 0.3851, 0.3738, 0.5909], ["Mg", 0.7173, 0.9668, 0.7257], ["O", 0.3973, 0.6812, 0.548], ["O", 0.5372, 0.583, 0.4843], ["Sc", 0.8246, 0.9713, 0.3857], ["O", 0.848, 0.5149, 0.2656], ["O", 0.5846, 0.9071, 0.4849], ["Sc", 0.5692, 0.6301, 0.8162], ["Sc", 0.0957, 0.2633, 0.319], ["O", 0.1288, 0.643, 0.7863], ["Sc", 0.4338, 0.7796, 0.6202], ["Mg", 0.6623, 0.2158, 0.4307], ["O", 0.8698, 0.9066, 0.6882], ["Mg", 0.3953, 0.4017, 0.7529], ["Sc", 0.0494, 0.1995, 0.7239], ["O", 0.9656, 0.7277, 0.6246], ["H", 0.3886, 0.0472, 0.2062], ["H", 0.2791, 0.305, 0.2539], ["H", 0.7899, 0.4749, 0.2355], ["H", 0.4037, 0.6958, 0.2452], ["H", 0.8466, 0.0371, 0.9167], ["H", 0.2438, 0.2297, 0.8933], ["H", 0.628, 0.2445, 0.9144], ["H", 0.4431, 0.924, 0.8842]]}, "definitions": "The barrier for holes is the channel's valence edge less the insulator's, and that for electrons is the insulator's conduction edge less the channel's. By our own rule, the glass's valence edge passes over one filled level for every 20 anions, which in oxides usually puts it 0.2 to 0.7 eV under the highest, and with nitrogen can put it further. Its conduction edge passes over up to as many empty levels that are spread over fewer than ten atoms.", "run_times": ["r²SCAN and HSE06 on the channel in our DFT code, 2 runs (3 to 12 atoms): 24 to 45 s each on 16 vCPUs (AMD EPYC, Intel Xeon).", "melt, quench and vibrations of the glass with PET-MAD, 6 runs (129 atoms): 1,053 to 1,224 s each on 4 vCPUs (Intel Xeon).", "r²SCAN relaxation of the glass in our DFT code, 6 runs (129 atoms): 95 to 346 s each on 16 vCPUs (AMD EPYC, Intel Xeon).", "levels of the glass in our DFT code, once with HSE06 and twice with dielectric-dependent PBE0, 6 runs (129 atoms): 349 to 527 s each on 16 vCPUs (AMD EPYC).", "melt and quench of the film with PET-MAD, 16 runs (156 atoms): 1,357 to 3,594 s each on 4 vCPUs (AMD EPYC, Intel Xeon).", "relaxation of the sheet on the film with PET-MAD and D3, 16 runs (192 atoms): 542 to 952 s each on 4 vCPUs (AMD EPYC).", "r²SCAN+rVV10 relaxation of the stack in our DFT code, 16 runs (192 atoms): 79 to 324 s each on 16 vCPUs (AMD EPYC, Intel Xeon)."]}